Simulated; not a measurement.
{"formula": "K2MgGeSe4", "space_group": "I-42m", "property": "effective masses", "method": {"name": "r²SCAN+rVV10 without spin–orbit coupling or phonons, as the bare bands' conductivity masses, averaged over each edge's carriers at 300 K", "program": "The DFT code and BoltzTraP2 26.3.1", "known_error": "In our tests against HSE06 with spin–orbit coupling, r²SCAN's mean masses were 8% off for the electrons of 12 semiconductors and 13% off for the holes of nine, which were mostly too light."}, "notes": ["A carrier's mass is the harmonic mean over directions.", "The distance to the next band is the least at one k-point, among the states within 0.1 eV of the edge.", "Coordinates of k are in the reciprocal axes of the conventional cell.", "The remaining notes are on the crystal's structure and ground state.", "The gap in r²SCAN+rVV10 is typically 20 to 30% too narrow, by our tests."], "caution": "Some of these results are doubtful; see the notes after them.", "structure": {"cell": {"a": 7.973, "c": 6.638}, "sites": [["K", "4c", 0, 0.5, 0], ["Mg", "2a", 0, 0, 0], ["Ge", "2b", 0, 0, 0.5], ["Se", "8i", 0.1645, 0.1645, 0.2753]], "relaxed_in": "r²SCAN+rVV10", "starting_structure": "a calculated one, made by putting other elements into a structure from the Materials Project or the Crystallography Open Database and relaxing it with the learned potential PET-OMat"}, "values": {"electron_mass_mₑ": 0.59, "electron_masses_by_direction_mₑ": {"in the ab plane": 0.54, "along c": 0.73}, "electron_density_of_states_mass_mₑ": 0.57, "effective_density_of_conduction_states_at_300_K_per_cm3": 1.1e+19, "conduction_bottom_at": "zone-boundary point k = (1, 0, 0)", "distance_to_the_next_conduction_band_eV": 2.08, "hole_mass_mₑ": 1.0, "hole_masses_by_direction_mₑ": {"in the ab plane": 0.86, "along c": 1.6}, "hole_density_of_states_mass_mₑ": 3.6, "effective_density_of_valence_states_at_300_K_per_cm3": 1.7e+20, "valence_top_at": "near k = (0.19, 0.19, 0)", "distance_to_the_next_valence_band_eV": 0.0}, "ground_state": {"method": "r²SCAN+rVV10", "program": "dft", "energy_above_hull_meV_per_atom": 0, "magnetic_order": "none"}, "notes_on_the_results": {"notes": ["With spin–orbit coupling the valence top is at Γ, so the holes' masses may differ from these."]}, "run_times": {"this_property": ["r²SCAN+rVV10 single point with band energies, 2 runs (8 atoms, 45 k-points): 13 s (bands at 1 k-point) and 18 s (bands at 36 k-points) on 4 vCPUs (Intel Xeon).", "r²SCAN+rVV10 single point with band energies, 5 runs (8 atoms, 45 k-points): from 14 s to 32 s (both of those: bands at 320 k-points) on 16 vCPUs, summing to 1.7 min.", "BoltzTraP2, band interpolation and Boltzmann transport (8 atoms, 4 bands, 543 irreducible k-points): 19 s on 4 vCPUs (AMD EPYC).", "Together these used 30 vCPU-minutes."]}}